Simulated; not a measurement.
{"formula": "CuMg2InS4", "space_group": "I-42m", "property": "point defect", "of": {"defect": "Ni on Mg's site"}, "method": {"name": "r²SCAN supercell at one k-point, searched from several starting structures in PBEsol, corrected for its size, and set against HSE06's band edges", "program": "VASP 6.6.1, with our DFT code for the band edges and the permittivity, and pydefect 0.10.1 for the correction", "known_error": "Twenty-nine levels of Ti to Cu, nearly all in tetrahedral semiconductors, were 0.2 eV from measured ones on average, but both in gaps of over 3.5 eV were 0.8 too high; formation energies were 0.5 eV off for Schottky and Frenkel pairs, nearly all in halides, and a like calculation of neutral oxygen vacancies was 0.8 eV off."}, "notes": ["Charges from +2 to −2 were calculated, in a supercell of 48 atoms whose images lie 10.5 Å apart. There, at one mean-value k-point, away from Γ, VASP relaxed 23 defect structures with PBEsol, and then, with r²SCAN, the best at each charge that the defect held. A relaxation stops, often at its first step in the second functional, once it is predicted to gain under 4 meV more in the first or 8 meV in the second, and that gain is counted. One that runs out of steps may have up to 50 meV left. The size correction (after Kumagai and Oba) uses a static permittivity of 7.9 to 8.0 by axis.", "The remaining notes are on the crystal's structure and ground state.", "r²SCAN puts Cu's and Ag's filled d levels too high, so such a compound's gap is typically 0.6 to 1.1 eV too narrow, and can close."], "caution": "Some of these results are doubtful; see the notes after them.", "values": {"host_band_gap_eV": 2.4, "stable_charges": [1, 0, -1], "further_charges_may_be_stable": true, "transition_levels": [{"charges": "+1/0", "above_valence_band_eV": 0.63, "below_conduction_band_eV": 1.77}, {"charges": "0/-1", "above_valence_band_eV": 2.07, "below_conduction_band_eV": 0.33}], "formation_energy_with_fermi_level_at_valence_band_top_eV": {"+2": 0.15, "+1": -0.31, "0": 0.32, "-1": 2.39, "-2": 5.67}, "formation_energy_with_fermi_level_in_mid_gap_eV": 0.32, "growth_for_these_energies": {"favours_the_defect": "most", "chemical_potentials_from_elements_at_0_K_eV": {"Ni": -0.5, "Mg": -2.88}, "in_equilibrium_with": ["the phases into which the crystal would decompose, in its place", "solid MgS from the Materials Project", "solid NiS"]}, "unpaired_electrons": {"+1": 3, "0": 2, "-1": 1}, "capture_of_a_carrier": {"charge_before": 1, "captures": "electron", "zero_phonon_line_eV": 1.77, "relaxation_energy_eV": 0.22, "mean_phonon_energy_meV": 30, "huang_rhys_factor": 7.3, "classical_barrier_to_nonradiative_capture_eV": 2.75, "emission_peak_if_radiative_eV": 1.55, "emission_width_at_300_K_eV": 0.26}}, "structure": {"cell": {"a": 5.609, "c": 11.159}, "sites": [["Cu", "2a", 0, 0, 0], ["Mg", "4d", 0, 0.5, 0.25], ["In", "2b", 0, 0, 0.5], ["S", "8i", 0.2385, 0.2385, 0.1223]], "relaxed_in": "r²SCAN", "starting_structure": "a calculated one, made by putting other elements into a structure from the Materials Project or the Crystallography Open Database and relaxing it with the learned potential PET-OMat"}, "ground_state": {"method": "r²SCAN", "program": "our DFT code", "energy_above_hull_meV_per_atom": 28, "magnetic_order": "none"}, "notes_on_the_results": {"notes": ["Aligned by the mean electrostatic potential, HSE06's valence-band top lies 0.77 eV below r²SCAN's, and its conduction-band bottom 0.09 eV above r²SCAN's, whose gap is 1.54 eV with the supercell's settings. Unless it is said below, a deep level stays put while those edges move, so its depth changes by that edge's shift.", "At a charge of 0, with two unpaired electrons and 76% of the atoms' spin on one Ni, it has 4 S at 2.31 Å, where Mg had 4 S at 2.44 Å. At a charge of −1, with one unpaired electron and 88% of the atoms' spin on one Ni, it has 4 S at 2.30 Å, where Mg had 4 S at 2.44 Å. At a charge of +1, with three unpaired electrons and 53% of the atoms' spin on one Ni, it has 4 S at 2.28 Å, where Mg had 4 S at 2.44 Å.", "These energies put the crystal 28 meV per atom above its competing phases of other formulas, which is within the functional's error, so it is taken as level with them, which narrows the chemical potentials' range or fixes them.", "At a charge of +1 the defect can capture an electron from the conduction-band bottom, which frees 1.77 eV. The atoms then move, by 1.8 amu^½ Å in mass-weighted distance, and give 0.22 eV to phonons, so the emission peaks at 1.55 eV. Of that relaxation, 0.09 eV is the correction for the cell's size, mostly for the ions' polarisation beyond it. The motion and its forces are only those within the cell. By the forces that set off that motion, the phonons' mean energy is 30 meV, and so the Huang–Rhys factor is 7.3. That makes the band 0.19 eV wide at half its height in the cold, and 0.26 eV at 300 K. The two states' parabolas cross 2.7 eV up, which is the classical barrier to capture without light. Any error in HSE06's gap passes into these energies. Stiff modes rule the phonons' mean energy, so the Huang–Rhys factor is a lower bound. This isn't the light of a transition within Ni's own d or f shells, which wasn't calculated. In our tests in GaN, this method's emission peaks were 0.15 to 0.9 eV too low.", "Where Ni has a partly filled d or f shell, its levels are less sure, since r²SCAN misplaces such a shell. At a charge of +2 a state with two unpaired electrons lay lowest in PBEsol, but had some of its charge in a band. So the one that was kept, with no unpaired electrons, may be an excited state, and that charge more stable than it seems.", "With the Fermi level less than 0.31 eV above the valence-band top, or less than 0.02 eV below the conduction-band bottom, its energy is below zero, so it would form until it had pushed the Fermi level back.", "At a charge of +2, where it isn't stable, the last carriers may be the band's own, which only so small a cell holds near the defect. The level (+1/0) lies inside r²SCAN's own valence band, and would leave the gap if it moved with that edge to HSE06's. An electron that might trap itself beside it wasn't sought. Only the nearest neighbours are listed, so longer bonds may be left out. HSE06 often makes so wide a gap too narrow, by a few tenths of an eV or, in the widest, by over 2 eV, so levels may lie further from one edge or both than is given, and one just inside the true gap may be missed. The edges' error also passes into the formation energies of charged states, and of those with a shallow or localised carrier."]}, "run_times": {"this_property": ["Our DFT code, r²SCAN single point (8 atoms, 75 k-points): 8 s on 4 vCPUs (AMD EPYC).", "Our DFT code, HSE06 single point (8 atoms, 75 k-points): 22 s on 16 vCPUs (AMD EPYC).", "Our DFT code, r²SCAN single point with band energies (8 atoms, 5×5×5 k-mesh, bands at 4 k-points): 8 s on 4 vCPUs (AMD EPYC).", "Our DFT code, r²SCAN DFPT Γ-point phonons, permittivity and Born charges with their ground state (8 atoms, 5×5×5 k-mesh, further k-points of its own for the field's response): 29 s on 16 vCPUs (AMD EPYC).", "pydefect, finite-size charge corrections, 24 runs: 2 to 3 s each on 4 vCPUs (Intel Xeon), summing to 63 s.", "Its runs, timed or not, include those on the perfect crystal, and any on an element, but not those behind its hull of competing phases."]}}